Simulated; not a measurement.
{"fragment": "SiHCl", "formula": "SiHCl", "face": "Rh(211)", "about": "Part of a network of reactions for the thermal atomic layer deposition of Rh on itself. The slab was cut from the crystal at rev-vdW-DF2's lattice (a = 3.811 Å), and is 8.4 Å thick, with its lowest 50% of atoms held. It has (111) terraces three atoms wide, between (100) steps. In rev-vdW-DF2's tests of this slab with Cl, CO and an adatom, a finer k-mesh than the energies' moved an energy of adsorption by up to 0.02 eV (1.3%), a wider cell (where the site was the same) by 0.006 eV (0.4%), and more held layers by 0.03 eV (1.7%), where the percentages are of those energies' mean size. The clean slab has no moment in rev-vdW-DF2, but r²SCAN+rVV10 has a magnetic state that is 2 meV an atom lower, which isn't used.", "method": "Plane-wave PAW DFT. rev-vdW-DF2 made the structures and vibrations, from starts that learned potentials proposed, and r²SCAN+rVV10, optB88-vdW and RPBE are single points on those structures. optB88-vdW is close kin to rev-vdW-DF2, so their agreement shows little, and RPBE has no dispersion, so it binds large fragments too weakly. A star marks what is adsorbed. Each fragment is alone in its cell on a clean face, where a film that grows is crowded and rough. Energies are electronic, with no zero-point energy unless they say so. The slab is Rh72, with its lowest 36 atoms held, in a cell of 1.07 nm² by 25 Å, with a dipole correction. Its k-mesh is 2×2 shifted for structures and 3×3 for energies, which are extrapolated from a Gaussian smearing of 0.2 eV. Each energy had a search for lower electronic states. rev-vdW-DF2's also tested for a magnet, and the other methods have spin only where it found one. Free molecules and solids were relaxed in rev-vdW-DF2 too, in cells and meshes of their own, and each method has one cutoff for them and the slab. Atoms count as bonded within 1.22 times the sum of their covalent radii plus 0.1 Å, and hollows of different stacking aren't told apart. Wavenumbers are with the slab held still, so by the reduced mass the stretch of a bond to one of its atoms is too low, by up to about half where that atom is much the lighter.", "search": "The learned potential PET-MAD relaxed 40 starts, which were made by docking it at random sites. It then tried 16 changes to the lowest. Another learned potential relaxed 96 more starts. DFT relaxed 7 of the proposed structures. Its state came from none of those searches' starts, but from a second search or a saddle's descent.", "known_errors": ["Against 9 binding energies of H, O and small molecules on Ru, Rh and Ir, derived from measurements, the mean absolute error was 0.33 eV (29% of the mean size) in rev-vdW-DF2, 0.49 (43%) in r²SCAN+rVV10, 0.33 (29%) in optB88-vdW and 0.29 (25%) in RPBE. In rev-vdW-DF2, all of them were too strong. RPBE's error is mostly that of NH₃ and two alkanes, which it binds too weakly or not at all. In rev-vdW-DF2, 7 differences between them of over 0.2 eV (0.61 on average) were 25% off, and 100% had the right sign. So rev-vdW-DF2 missed our pass mark (0.2 eV and 25%, with differences under 50% off and 85% right in sign). Trends between faces are barely tested. No measured case had a halogen, a precursor or a large ligand, or was on Mo or a compound.", "A random 75 early fragments were searched again, about three times as hard and from another seed. In rev-vdW-DF2 that found a state over 0.1 eV lower (3% of a mean formation energy) in 6 of them, by at most 0.8 eV. The larger ones among them had had about 50 to 65 starts on PET-MAD, where later ones have 112."], "first_starts_that_became_something_else_on_PET-MAD": {"SiCl* + H*": 28, "Cl* + H* + Si*": 5, "SiH* + Cl*": 4}, "formation_energy_eV": {"reaction": "SiH4(g) + HCl(g) → SiHCl* + 2 H2(g)", "rev-vdW-DF2": -2.99, "r²SCAN+rVV10": -3.4, "optB88-vdW": -2.8, "RPBE": -2.16, "range": "1.24 eV, 44% of their mean size (0.60 eV without RPBE)", "signs": "agree"}, "in_rev-vdW-DF2": {"bonded": "Si to 4 Rh; H to 3 Rh", "bonds_to_the_slab_Å": {"Si1–Rh(s)": [2.29, 2.29, 2.58, 2.58], "H2–Rh(s)": [1.71, 1.85, 1.85]}, "own_bonds_Å": {"Si1–H2": 1.76, "Si1–Cl3": 2.07}, "bader_charge_e": 0.45, "bader_charges_e": {"Si1": 1.48, "H2": -0.3, "Cl3": -0.72}, "work_function_eV": {"clean": 5.15, "with_it": 5.3}, "d_band_centre_of_the_bonded_atoms_when_clean_eV": -1.76, "largest_move_of_a_slab_atom_Å": 0.18, "wavenumbers_cm-1": "62 68 167 227 268 448 549 797 1520", "poses_and_their_eV_above_it_on_the_structures_mesh": [["Si to 4 Rh; H to 3 Rh", 0.0], ["Si to 3 Rh; Cl to 1 Rh", 0.13], ["Si to 3 Rh; Cl to 1 Rh", 0.33], ["Si to 3 Rh; Cl to 1 Rh", 0.54], ["Si to 3 Rh", 0.67]], "structure_Å": "Si1 0.00 0.00 0.78; H2 0.89 1.09 -0.28; Cl3 0.68 0.84 2.55; Rh(s) -0.63 1.41 -1.28; Rh(s) 1.51 -0.33 -1.28; Rh(s) -2.13 -0.41 0.03; Rh(s) 0.02 -2.17 0.03; Rh(s) 1.94 2.38 -0.69"}, "doubts": ["Some of these results are doubtful; see the notes after them."], "notes_on_the_results": {"doubts": ["In DFT 2 of its 7 starts didn't stay whole, and the lowest of those became SiH* + Cl*, so this minimum may be a high and short-lived one, whose energy is no guide to how strongly the face binds it."]}, "run_times": ["a search for a fragment's poses with the learned potential PET-MAD (75 atoms): 211 s on 16 vCPUs (AMD EPYC).", "relaxations with a learned potential, and not DFT (75 atoms): 18 s on one shared H100.", "rev-vdW-DF2 relaxation of a slab, 8 runs (72 to 75 atoms): 34 to 457 s each on 16 vCPUs (AMD EPYC, Intel Xeon).", "rev-vdW-DF2 single point on a slab, with a search for lower electronic states, 3 runs (72 to 75 atoms): 25 to 442 s each on 16 vCPUs (AMD EPYC).", "r²SCAN+rVV10 single point on a slab, with a search for lower electronic states, 2 runs (72 to 75 atoms): 122 to 419 s each on 16 vCPUs (AMD EPYC, Intel Xeon).", "optB88-vdW single point on a slab, with a search for lower electronic states, 2 runs (72 to 75 atoms): 38 to 58 s each on 16 vCPUs (AMD EPYC).", "RPBE single point on a slab, with a search for lower electronic states, 2 runs (72 to 75 atoms): 29 to 139 s each on 16 vCPUs (AMD EPYC, Intel Xeon).", "rev-vdW-DF2 force constants of an adsorbate by finite differences in the DFT code (75 atoms): 355 s on 16 vCPUs (Intel Xeon)."]}